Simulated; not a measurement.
{"formula": "LaNbO4", "space_group": "I4_1/a", "property": "orbital make-up of the electronic states", "method": {"name": "r²SCAN, with Löwdin's projections of the states", "program": "our DFT code", "known_error": "In our tests on 61 crystals, our DFT code and VASP agreed within 0.05 eV on a centre and 1 point on a share nine times in ten, but another choice of orbitals often changes a share by 10 to 60% of itself, and typically moves a centre by 0.1 eV, or by 0.3 for an early metal's d and 0.7 for a metal's p."}, "notes": ["Our DFT code projects the states on free atoms' orbitals, made orthogonal by Löwdin's method, and our own script averages over energy, so counts and shares are approximate.", "A shell's centre is the mean energy of the middle 80% of its filled states, over all its element's atoms, and its marks are the means around their 10% and 90% points. Its count includes its share of the bonds, so a formally empty shell has one too.", "What a shell has below the lowest energy that is counted, as in the 2s bands of N, O and F, is left out, so its count can be short.", "Energies are from the valence-band top, and states are counted down to −12 eV. A shell may have gaps between its marks, so its centre is a mean and needn't be a level. Weight in a distant band can pull a mark far out, and the centre too.", "The shares of the highest filled and the lowest empty state are means over any states that are degenerate with them. Those within 0.3 eV can differ, since a flatter band nearby can outweigh that state.", "The rest of the states lies in shells that aren't named, such as most elements' outer s, or in no orbital, as between the atoms. Most metals' empty p shells aren't projected on, so their neighbours' counts and shares take in part of that weight.", "The d shell of La is wide enough to take in part of the neighbours' states, so its weight in the filled states can be too high.", "The f shell of La is empty in the free atom, so its count is mixed in from other states, and its weight in the filled states depends much on the projection.", "r²SCAN puts the empty f levels of La too low, so their share of the lowest empty states can be too high.", "The remaining notes are on the crystal's structure and ground state.", "In a wide-gap oxide of Ti, V, Nb, Ta, Mo or W, the gap in r²SCAN is typically 0 to 15% below the measured edge of absorption, by our tests."], "values": {"filled_shells": {"La 5d": {"electrons_per_atom": 1.1, "centre_eV": -2.52, "lower_mark_eV": -3.7, "upper_mark_eV": -0.9}, "La 4f": {"electrons_per_atom": 0.2, "centre_eV": -1.56, "lower_mark_eV": -2.9, "upper_mark_eV": -0.4}, "Nb 4d": {"electrons_per_atom": 2.6, "centre_eV": -2.99, "lower_mark_eV": -3.7, "upper_mark_eV": -1.8}, "O 2p": {"electrons_per_atom": 4.8, "centre_eV": -1.77, "lower_mark_eV": -3.4, "upper_mark_eV": -0.3}}, "shares_within_0.3_eV_of_the_valence_band_top_percent": {"O 2p": 95, "La 5d": 1, "Nb 4d": 1, "La 4f": 1, "the rest": 3}, "shares_within_0.3_eV_of_the_conduction_band_bottom_percent": {"Nb 4d": 62, "O 2p": 15, "La 5d": 10, "La 4f": 9, "the rest": 4}, "shares_of_the_highest_filled_state_percent": {"O 2p": 97, "La 5d": 1, "the rest": 2}, "shares_of_the_lowest_empty_state_percent": {"Nb 4d": 65, "O 2p": 14, "La 5d": 13, "La 4f": 6, "the rest": 3}}, "structure": {"origin_choice": 2, "cell": {"a": 5.406, "c": 11.625}, "sites": [["La", "4a", 0, 0.25, 0.125], ["Nb", "4b", 0, 0.25, 0.625], ["O", "16f", 0.1609, 0.0067, 0.7109]], "relaxed_in": "r²SCAN", "starting_structure": "a calculated one from the Materials Project"}, "ground_state": {"method": "r²SCAN", "program": "our DFT code", "energy_above_hull_meV_per_atom": 0, "magnetic_order": "none"}, "run_times": {"this_property": ["Our DFT code, r²SCAN single point with density of states (12 atoms, 5×5×5 k-mesh, 12×12×12 k-mesh for the density of states): 16 s on 16 vCPUs (AMD EPYC)."]}}